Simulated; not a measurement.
{"formula": "Nb6O13", "space_group": "C2/m", "property": "electron–phonon coupling and superconductivity", "method": {"name": "An attempt at harmonic phonons and their coupling to the electrons by linear response in PBEsol, without spin–orbit coupling, and then at the isotropic Eliashberg equations, with an assumed μ* of 0.13, the conventional value (arXiv:cond-mat/9604124), which we take at the phonons' root mean square energy", "program": "dft", "known_error": "In our tests on 33 superconductors, which were without spin–orbit coupling, it missed the measured transition temperatures by a factor of about two on average, and 19 values of λ that are inferred from experiment by a factor of 1.4. Those runs had passed the checks that this one failed."}, "notes": ["It's in PBEsol since the DFT code's linear response in r²SCAN, as we've set it up, could have outlasted the time that we give a run."], "caution": "Some of these results are doubtful; see the notes after them.", "structure": {"cell": {"a": 13.028, "b": 3.858, "c": 10.605, "beta": 103.14}, "sites": [["Nb", "4i", 0.0791, 0, 0.599], ["Nb", "4i", 0.1408, 0, 0.9736], ["Nb", "4i", 0.2109, 0, 0.3552], ["O", "2a", 0, 0, 0], ["O", "4i", 0.0752, 0, 0.3958], ["O", "4i", 0.1068, 0, 0.7983], ["O", "4i", 0.1813, 0, 0.1847], ["O", "4i", 0.2543, 0, 0.5955], ["O", "4i", 0.3157, 0, 0.0048], ["O", "4i", 0.3769, 0, 0.3991]], "relaxed_in": "r²SCAN", "starting_structure": "a guess, made by putting other elements into another crystal's structure, and relaxing or resizing it with learned potentials"}, "values": {"electron_phonon_coupling_lambda": null, "superconducting_temperature_K": null}, "ground_state": {"method": "r²SCAN", "program": "dft", "energy_above_hull_meV_per_atom": 32, "magnetic_order": "none"}, "notes_on_the_results": {"notes": ["No value is given. Its phonons are real at the calculated wavevectors but come out imaginary between them, as they do in a crystal that is nearly unstable, or on a mesh that is too coarse. One such is 3.8i meV, which may be a real instability or the interpolation's fault. There were 2 runs, in which the phonons' mesh, the k-points and the Fermi surface's mesh stood for supercells of the following widths. At 12, 35 and 93 Å, some phonons came out imaginary between the calculated wavevectors, and λ was 1.74. At 15, 29 and 117 Å, some phonons came out imaginary between the calculated wavevectors. No larger mesh was tried, by our limits on a calculation's memory and time. The last run that gave numbers is the one at 12, 35 and 93 Å.", "The run's numbers follow all the same. They may be far off.", "The DFT code relaxed the crystal again in PBEsol, where its volume is 1.7% smaller, its cell's proportions change by 3% and its atoms move by up to 0.12 Å. Linear response gave its harmonic phonons and their coupling to the electrons, on a mesh that stands for a supercell 12 Å wide. The electrons' smearing of 0.4 eV, with which the phonons were calculated, can hide a weak charge-density wave. For the sums over the Fermi surface, the phonons and their coupling were interpolated onto a much denser mesh.", "Coupling: λ = 1.74, with 0.22 states per eV per atom at PBEsol's Fermi level. The density of states is averaged over much less than 0.1 eV, and a mean over that range differs from it. The phonons that couple have a logarithmic mean of 7.3 meV and a root mean square of 22.4 meV, so λ⟨ω²⟩ = 871 meV². That product goes inversely as the mass of the atoms that move, so it weighs light atoms most, and compares the strength of scattering only between crystals of like masses. The highest phonon is 110.3 meV.", "Phonons under 5.1 meV give half of λ. By wavevector, the 25% of the zone that couples most strongly gives half. The three lowest of the 57 branches give 72%. By the atoms that move, Nb gives 1.15 and O gives 0.59.", "Transition: the isotropic Eliashberg equations give 11.0 K with an assumed repulsion of μ* = 0.13 at the phonons' root mean square energy, 12.9 K with 0.10 and 9.4 K with 0.16. McMillan's formula gives 10.2 K, and Allen and Dynes's 11.9 K.", "The anisotropic equations, which let the gap vary over the Fermi surface as it can in a clean crystal, and follow the density of states away from the Fermi level, give 12.3 K. At a quarter of that temperature, the middle 90% of the states at the Fermi level have gaps of 0.86 to 2.98 meV, a spread of 99% of their mean.", "The coupling makes the electrons 1 + λ = 2.74 times as heavy, and with that their heat capacity over the temperature is γ = 27.07 mJ/(mol K²) per formula unit. The bands alone give a plasma energy of E = 1.8 eV and a Fermi speed of v = 0.27 × 10⁶ m/s, in the mean over directions. Without defects, the London penetration depth is then ħc√(1 + λ)/E = 183 nm. Mitrović's fit gives a superconducting gap of Δ = 2.15 meV for the isotropic transition, and so a coherence length of ħv/(πΔ(1 + λ)) = 9.68 nm.", "With an eighth of the points on the mesh for the Fermi surface, λ comes out 2% higher, and the transition 0.5 K higher. The full mesh's density of states is within 3% of the converged one. These numbers are from the run at 12, 35 and 93 Å. The phonons were calculated directly at none of the wavevectors that would double the primitive cell, so an instability there could be missed. The usual correction of the interpolated phonons, from a finer mesh of k-points, couldn't be had, so they are interpolated plainly, which can put λ a fifth or more off.", "Its λ is over 1.3, and one so large is often overstated. In our test, three compounds with one got about two to three times the λ that measurements give."]}, "run_times": {"this_property": ["PBEsol single point (19 atoms, 40 k-points): 15 s on 4 vCPUs (Intel Xeon).", "PBEsol single point (19 atoms, 400 k-points): 18 s on 16 vCPUs (Intel Xeon).", "PBEsol relaxation (19 atoms, 160 k-points, 9 steps): 17 s on 16 vCPUs (Intel Xeon).", "PBEsol DFPT electron–phonon coupling with its ground state, Boltzmann resistivity and Eliashberg equations (19 atoms, 243 k-points, 9-point q-mesh, 4,608-point fine k- and q-mesh): 3.6 h on 60 vCPUs (Intel Xeon).", "PBEsol DFPT electron–phonon coupling with its ground state, Boltzmann resistivity and Eliashberg equations, completed despite an imaginary phonon (19 atoms, 120 k-points, 15-point q-mesh, 7,680-point fine k- and q-mesh): 10 h on 60 vCPUs (Intel Xeon).", "Together these used 823 vCPU-hours."]}}